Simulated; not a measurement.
{"material": "amorphous As₄₆Te₅₄", "family": "selector and phase-change alloys", "design": {"base": "Te", "second": "As", "second_percent": 46, "third": null, "third_percent": 0, "fourth": null, "fourth_percent": 0}, "nominal_atomic_percent": {"As": 46.0, "Te": 54.0}, "method": "One cell of this glass, which learned potentials quenched from the melt and DFT then relaxed. One cell's values scatter about the glass's. The melts were cooled under a load, which was chosen to bring six trial glasses near their measured densities. So fast a quench leaves more disorder than a real glass has, and the composition may really crystallise or unmix. VASP then calculated the cells in r²SCAN+rVV10 at one k-point, without spin. A cell counts as relaxed if no force is over 0.15 eV/Å. A learned potential proposes how the ions follow a strain or a field, and directions in which it slides are pinned. That can leave one cell's modulus a fifth too high. The moduli are Voigt's averages, an upper bound. Neighbours are counted within 0.4 Å of the sum of their covalent radii but not across four-membered rings, and their means are over the atoms. The mean bond length averages each kind of bond's median. The formation energy is from the elements' crystals and molecules, whose runs had their own cutoff and k-meshes, with no correction. The electrons' responses are plain r²SCAN's. The spectrum is of independent electrons on a finer mesh, with the empty bands raised by HSE06's shift. Tauc's line is fitted where α is 100,000 to 400,000 per cm. The index is at 1550 nm, from that spectrum alone. The index leaves out the defects' absorption, below the Tauc gap or under 0.25 eV in r²SCAN. A nearly gapless cell's index can be a fifth from the others'.", "check_against_measurements": {"summary": "Against measurements on chalcogenide films and glasses, this method's mean error, and its root-mean-square error in a change, were: density 3% low and 4% (32 cases, and 1 with no value); Young's modulus 14% low and 20% (32 cases); index 7% high and 11% (18 cases); dielectric constant κ 4% high and 24% (8 cases, and 2 with no value); Tauc gap 22% low and 29% (27 cases). Over amorphous materials of all sorts, they were 1% high and 2% for 50 bond lengths, and 1% high and 13% for 53 coordination numbers. Between like materials the Tauc gap did no better than predicting no change. There were too few cases to judge dielectric constant κ. No formation energy or thermal conductivity was compared.", "properties": {"density": {"bar": "met", "least_change_taken_as_resolved": "10%"}, "Young's modulus": {"bar": "missed, with an error in a change of 20%, against a bar of 13% and 44% for predicting no change", "least_change_taken_as_resolved": "22%"}, "refractive index": {"bar": "missed, with an error in a change of 11%, against a bar of 3.5% and 22% for predicting no change", "least_change_taken_as_resolved": "13%"}, "mean bond length": {"bar": "missed, with an error in a change of 2.7% among films, against a bar of 2% and 22% for predicting no change", "least_change_taken_as_resolved": "4%"}, "mean coordination number": {"bar": "missed, with an error in a change of 13% (15% among films), against a bar of 10% and 69% for predicting no change", "least_change_taken_as_resolved": "17%"}}, "failed": {"Tauc gap, between like materials": "an error in a change of 29%, against a bar of 9% and 24% for predicting no change"}}, "atoms_in_the_cell": {"As": 46, "Te": 54}, "density_g_per_cm3": 5.246, "youngs_modulus_gpa": 18.344, "mean_coordination": 2.5, "mean_bond_length_angstrom": 2.634, "formation_energy_ev_per_atom": 0.118, "bulk_modulus_gpa": 16.199, "shear_modulus_gpa": 6.995, "failures": [], "structure_from_the_learned_potential": {"cubic_cell_side_angstrom": 14.61, "positions_angstrom": {"As": [[8.189, 3.3, 0.258], [10.227, 2.104, 14.167], [7.153, 8.712, 14.284], [4.393, 10.652, 11.306], [14.454, 8.594, 10.451], [1.589, 13.613, 13.95], [13.301, 0.821, 7.549], [7.66, 3.201, 12.111], [4.036, 13.303, 14.201], [0.054, 6.144, 3.04], [3.074, 0.941, 14.544], [7.17, 11.799, 9.622], [6.853, 5.532, 12.229], [7.919, 3.47, 9.623], [5.315, 2.234, 12.058], [3.937, 8.464, 5.933], [13.253, 2.397, 12.0], [5.995, 8.864, 3.566], [1.373, 13.032, 1.704], [5.034, 7.782, 13.351], [13.726, 10.786, 11.452], [1.799, 8.874, 12.905], [2.5, 0.566, 2.332], [3.878, 9.955, 13.662], [10.832, 6.964, 4.06], [2.868, 11.236, 4.69], [5.925, 8.677, 7.375], [10.565, 7.629, 6.416], [12.099, 9.029, 3.678], [12.327, 0.074, 3.938], [11.75, 8.359, 12.795], [7.134, 5.842, 9.773], [12.921, 7.224, 7.024], [10.222, 13.158, 7.609], [0.778, 4.31, 9.109], [8.632, 6.971, 13.256], [4.172, 6.861, 0.861], [1.014, 7.787, 4.636], [13.742, 9.024, 5.555], [4.304, 4.497, 12.337], [7.008, 1.775, 3.376], [4.32, 2.536, 5.997], [10.772, 7.217, 0.174], [7.079, 14.467, 6.108], [13.374, 12.489, 4.513], [7.49, 8.429, 5.478]], "Te": [[1.362, 12.063, 10.931], [1.703, 1.859, 8.791], [3.484, 7.616, 10.126], [10.986, 13.527, 11.133], [12.335, 8.981, 8.959], [4.6, 5.208, 9.231], [5.632, 2.148, 9.392], [4.267, 6.212, 4.629], [9.933, 9.527, 1.14], [4.804, 4.372, 0.375], [4.781, 13.324, 11.67], [9.665, 5.329, 7.188], [12.695, 0.033, 13.0], [7.478, 2.443, 6.082], [11.098, 1.102, 6.12], [1.171, 13.416, 5.001], [1.656, 5.101, 6.733], [13.428, 7.984, 1.655], [10.024, 13.479, 3.336], [9.836, 11.659, 5.498], [13.978, 3.25, 0.154], [11.565, 2.917, 1.647], [8.856, 13.298, 0.065], [0.779, 2.542, 2.592], [8.771, 3.645, 2.89], [6.833, 11.427, 3.589], [6.834, 9.645, 11.217], [1.611, 2.446, 5.618], [4.675, 2.983, 3.414], [1.697, 3.998, 12.549], [4.308, 12.122, 2.662], [8.305, 13.92, 12.005], [13.377, 12.802, 1.829], [1.697, 6.737, 14.433], [7.012, 5.834, 5.814], [12.735, 5.186, 4.531], [1.71, 1.391, 11.557], [9.441, 10.818, 8.788], [14.521, 10.418, 13.912], [7.34, 7.231, 1.953], [1.376, 12.416, 8.137], [2.077, 8.082, 7.799], [8.105, 14.524, 8.558], [11.889, 1.868, 9.579], [10.992, 3.937, 12.435], [10.76, 11.317, 13.771], [13.206, 12.823, 8.031], [5.407, 11.26, 7.648], [6.712, 1.147, 0.499], [1.685, 9.682, 2.938], [9.884, 7.738, 11.047], [13.61, 6.676, 12.065], [12.819, 4.228, 8.399], [4.458, 14.526, 6.329]]}}, "structure_relaxed_by_dft": {"cubic_cell_side_angstrom": 14.846, "positions_angstrom": {"As": [[8.346, 3.354, 0.181], [10.374, 2.13, 14.273], [7.284, 8.811, 14.542], [4.461, 10.91, 11.668], [14.788, 8.627, 10.694], [1.595, 14.211, 14.196], [13.626, 0.722, 7.783], [7.717, 3.472, 12.293], [3.966, 13.543, 14.475], [14.661, 6.268, 2.813], [3.236, 1.001, 0.217], [7.186, 11.869, 9.68], [6.906, 5.791, 12.357], [8.015, 3.647, 9.779], [5.399, 2.46, 12.296], [3.941, 8.582, 5.936], [13.356, 2.445, 12.027], [6.129, 8.949, 3.586], [1.339, 13.207, 1.6], [5.102, 8.0, 13.602], [13.971, 10.836, 11.619], [1.897, 9.075, 13.181], [2.461, 0.385, 2.569], [3.971, 10.158, 14.029], [10.94, 7.257, 4.208], [2.845, 11.345, 4.67], [5.948, 8.8, 7.388], [10.787, 7.795, 6.634], [12.29, 9.3, 3.863], [12.665, 0.028, 4.101], [12.034, 8.658, 13.116], [7.219, 6.027, 9.868], [13.191, 7.355, 7.132], [10.304, 13.355, 7.78], [0.736, 4.535, 9.289], [8.712, 6.944, 13.598], [4.263, 7.064, 0.882], [1.019, 7.749, 4.439], [14.103, 9.077, 5.576], [4.226, 4.668, 12.624], [7.369, 1.703, 3.391], [4.545, 2.555, 5.976], [11.213, 7.598, 0.404], [7.029, 14.47, 6.327], [13.629, 12.603, 4.559], [7.602, 8.546, 5.533]], "Te": [[1.307, 12.221, 11.132], [1.774, 2.164, 8.967], [3.713, 7.86, 10.129], [11.028, 13.726, 11.119], [12.717, 9.102, 9.114], [4.696, 5.36, 9.38], [5.762, 2.285, 9.617], [4.317, 6.284, 4.733], [10.067, 9.864, 1.162], [4.865, 4.559, 0.373], [4.783, 13.55, 11.958], [9.805, 5.461, 7.209], [12.785, 0.011, 12.962], [7.882, 2.071, 5.961], [11.427, 1.01, 6.357], [1.2, 13.488, 5.072], [1.728, 5.281, 6.912], [13.521, 8.406, 1.671], [10.379, 13.764, 3.419], [9.89, 12.011, 5.58], [14.075, 1.927, 0.305], [11.629, 2.531, 1.694], [8.814, 13.73, 14.772], [0.759, 2.43, 2.617], [8.911, 3.743, 2.861], [6.896, 11.502, 3.601], [6.935, 9.941, 11.496], [1.905, 2.689, 5.647], [4.897, 2.663, 3.384], [1.718, 3.85, 12.834], [4.383, 12.272, 2.687], [8.408, 14.146, 12.056], [13.562, 13.036, 1.905], [1.769, 6.97, 14.778], [7.11, 5.971, 5.828], [12.811, 5.408, 4.444], [1.814, 1.369, 11.67], [9.43, 10.878, 8.779], [0.033, 10.719, 14.082], [7.514, 7.389, 1.963], [1.319, 12.483, 8.35], [2.129, 8.317, 7.915], [8.203, 14.788, 8.678], [12.098, 1.983, 9.65], [11.341, 4.058, 12.749], [10.898, 11.565, 13.988], [13.43, 12.974, 8.255], [5.386, 11.375, 7.73], [6.924, 1.161, 0.311], [1.677, 9.802, 2.876], [10.023, 7.906, 11.57], [13.843, 6.855, 12.431], [12.997, 4.39, 8.519], [4.44, 14.831, 6.612]]}}, "run_times": ["melt and quench on a learned NEP in LAMMPS, and an anneal on PET-MAD-S 1.6, 6 runs (100 atoms): 926 to 1,060 s each on 4 vCPUs (AMD EPYC).", "r²SCAN+rVV10 relaxation in VASP, 6 runs (100 atoms): 1,094 to 2,381 s each on 16 vCPUs (AMD EPYC, Intel Xeon).", "r²SCAN response to a field in VASP, 2 runs (100 atoms): 1,701 to 9,329 s each on 16 vCPUs (AMD EPYC, Intel Xeon).", "r²SCAN+rVV10 force constants in VASP, 2 runs (100 atoms): 886 to 1,232 s each on 16 vCPUs (AMD EPYC).", "r²SCAN+rVV10 elastic constants in VASP, 6 runs (100 atoms): 831 to 1,535 s each on 16 vCPUs (AMD EPYC, Intel Xeon).", "HSE06 levels in VASP, 4 runs (100 atoms): 113 to 218 s each on 16 vCPUs (AMD EPYC, Intel Xeon).", "r²SCAN optical spectrum in VASP, 4 runs (100 atoms): 344 to 1,006 s each on 16 vCPUs (AMD EPYC, Intel Xeon).", "r²SCAN response to a field in VASP, with no result, 2 runs: 61 to 3,853 s each on 16 vCPUs (Intel Xeon)."]}